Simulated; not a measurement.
{"formula": "Nb2MoS6", "space_group": "C2/m", "property": "band gap", "method": {"name": "HSE06, without phonons or spin–orbit coupling", "program": "dft", "known_error": "In our tests HSE06 closed several narrow gaps, of up to 0.3 eV, and an optical one of 0.75 eV. A zero can also be false where the real crystal has a lower symmetry."}, "notes": ["The calculation keeps the crystal's symmetry, so it could miss a gap that needs orbitals or charges to order, or atoms to pair."], "values": {"band_gap_eV": 0.0}, "structure": {"cell": {"a": 15.617, "b": 3.363, "c": 7.102, "beta": 109.52}, "sites": [["Mo", "2a", 0, 0, 0], ["Nb", "4i", 0.3505, 0, 0.701], ["S", "4i", 0.1674, 0, 0.071], ["S", "4i", 0.1718, 0, 0.5687], ["S", "4i", 0.5085, 0, 0.754]], "relaxed_in": "r²SCAN+rVV10", "starting_structure": "a guess, made by putting other elements into a known structure and scaling its cell"}, "ground_state": {"method": "r²SCAN+rVV10", "program": "dft", "energy_above_hull_meV_per_atom": 95, "band_gap_eV": 0.0, "magnetic_order": "none"}, "notes_on_the_results": {"notes": ["The valence and conduction bands overlap, by at least 0.27 eV."]}, "run_times": {"this_property": ["HSE06 single point with band energies (9 atoms, 96 k-points, bands at 8 k-points): 20 s on 16 vCPUs (AMD EPYC).", "HSE06 single point (9 atoms, 96 k-points): 19 s on 16 vCPUs (AMD EPYC).", "Together these used 10 vCPU-minutes."]}}